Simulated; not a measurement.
{"formula": "MgTi2CrIr2Al2", "space_group": "P-4m2", "property": "Mössbauer parameters", "of": {"nucleus": "193Ir"}, "method": {"name": "r²SCAN", "program": "dft", "known_error": "These runs use the DFT code's usual PAW data, as the ground state did."}, "notes": ["The hyperfine field rests on the calculated magnetic order, leaves out its orbital and dipolar parts, which can be as large, and isn't given as a value. It has hardly been tested at this nucleus, and may be several times off.", "Spin–orbit coupling is left out, which can move the gradients at and beside Ir. In our tests it moved some heavy elements' by next to nothing, and Bi's in Bi₂Se₃ by over half.", "The gradients are those of the magnetic state, whose order, uneven filling of the orbitals or slight distortion can give a site a gradient or an asymmetry that the structure's symmetry forbids.", "A range runs over a site's atoms, which the magnetic state makes differ.", "The remaining notes are on the crystal's structure and ground state.", "r²SCAN puts the magnetic metals Cr, Fe and Co too low in energy beside many of their compounds, so one that has been made can seem unstable, most of all where that element is among its competing phases.", "r²SCAN can give a metal moments that are too large, or that the real one lacks, and can choose the wrong order."], "caution": "The crystal's structure or ground state is in some doubt; see the notes after the results.", "values": {"sites": {"Ir1": {"isomer_shift_mm_per_s": {"from": 0.75, "to": 1.02}, "quadrupole_splitting_mm_per_s": {"from": 0.68, "to": 1.01}, "Vzz_1e21_V_per_m2": {"from": 4.34, "to": 6.53}, "asymmetry": {"from": 0.09, "to": 0.3}, "Vzz_axis": "along c", "contact_hyperfine_field_T": null}, "Ir2": {"isomer_shift_mm_per_s": 1.05, "quadrupole_splitting_mm_per_s": -0.99, "Vzz_1e21_V_per_m2": -6.41, "asymmetry": 0.06, "Vzz_axis": "along c", "contact_hyperfine_field_T": null}}, "mean_isomer_shift_mm_per_s": 0.97}, "structure": {"cell": {"a": 4.334, "c": 6.189}, "sites": [["Mg", "1a", 0, 0, 0], ["Ti", "2g", 0, 0.5, 0.2591], ["Cr", "1c", 0.5, 0.5, 0.5], ["Ir", "1b", 0.5, 0.5, 0], ["Ir", "1d", 0, 0, 0.5], ["Al", "2g", 0, 0.5, 0.7443]], "relaxed_in": "r²SCAN", "starting_structure": "a calculated one from the Open Quantum Materials Database"}, "ground_state": {"method": "r²SCAN", "program": "dft", "energy_above_hull_meV_per_atom": 33, "magnetic_order": "ferrimagnetic", "kind_of_order_is_decided_in_this_method": false}, "notes_on_the_results": {"notes": ["The parameters are for atoms at rest. Velocities are for the γ ray of 73 keV. The splitting has the sign of eQVzz, for the ground level's tabulated quadrupole moment Q of +751 mb (Stone, IAEA, INDC(NDS)-0833, 2021). A site's number counts its element's sites in the structure's order.", "At Ir1 the calculation gives a contact hyperfine field of −11.8 to −4.5 T, counted as positive along the crystal's net spin moment.", "At Ir2 the calculation gives a contact hyperfine field of −14.8 T, counted as positive along the crystal's net spin moment.", "By Löwdin's projections in the DFT code, Ir1's d orbitals hold 8.14 electrons, and dxy + dx²−y² − (dxz + dyz)/2 − dz² is +0.08, with z along the axis of Vzz; Ir2's d orbitals hold 8.04 electrons, and dxy + dx²−y² − (dxz + dyz)/2 − dz² is −0.08, with z along the axis of Vzz. These counts move charge from anions to cations, so they compare only between sites with like neighbours, and to about 0.03 electron. A positive imbalance makes Vzz more positive, but uneven p orbitals, which aren't counted, often outweigh it.", "The isomer shift is against Ir metal, from the density at the nucleus by a straight line that is fitted to the measured shifts of 7 sites. So few sites make the known error itself unsure, and five of them are complex ions, which we calculated in salts of our own choice.", "The remaining notes are on the crystal's structure and ground state.", "The magnetic order is undecided, since the runs disagree on how the lowest states rank.", "In its magnetic order, a distortion shifts atoms by up to 0.07 Å, which is averaged out in the structure that is given."]}, "run_times": {"this_property": ["r²SCAN single point with electric field gradients (16 atoms, 864 k-points, spin-polarised): 2.0 min on 16 vCPUs (Intel Xeon).", "r²SCAN single point with electric field gradients on a coarser k-mesh as a check (16 atoms, 384 k-points, spin-polarised): 5.2 min on 4 vCPUs (Intel Xeon).", "r²SCAN single point (16 atoms, 432 k-points, spin-polarised): 95 s on 16 vCPUs (AMD EPYC).", "Together these used 79 vCPU-minutes."]}}